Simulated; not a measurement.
{"what": "Modifying a surface, as before an etch: added O, on bare Si₀.₅Ge₀.₅(100), with buckled dimers (p(2×2))", "coverage": "16 O atoms in the cell, which is 13.1 per nm², or 2 for each (1×1) cell of the unreconstructed face", "series": "The coverage changes, through 1, 2, 4, 8, 12, 16 and 24 in the cell.", "method": "Plane-wave PAW DFT in our DFT code, with a smooth cutoff centred on 570 eV, a Γ-centred 3×3 mesh, a dipole correction, and Gaussian smearing of 0.02 eV, extrapolated to zero. Slabs and gases were relaxed in r²SCAN+rVV10. RPBE, rev-vdW-DF2 and HSE06 are single points on the r²SCAN+rVV10 structures and lattice, and of those only rev-vdW-DF2 has dispersion. The cell keeps the untreated lattice, so a modified layer can be strained. Energies have no zero-point, thermal or spin–orbit terms, and none is a barrier. Each slab's energy had a search for lower electronic states, spin-polarised ones included (a lighter one in HSE06). Each gas is the lowest of a few shapes, in each functional's own lowest spin, which needn't be the measured ground state.", "starting_surface": "Ge₂₈H₁₆Si₂₈, over 122.5 Å². The slab was cut from the bulk crystal, with 7 atomic layers and an H-capped back. The lowest 2 layers and their H are held. The alloy is one random arrangement, with each layer half Ge and every dimer Si–Ge, whereas Ge gathers at a real face.", "search": "Basin hopping with short anneals, on the learned potentials PET-MAD-XS and PET-MAD-S (1.6), which have no spin, tried 12,528 structures, with the added atoms on the surface, in its bonds and beneath it. From the lowest, 200 more were tried on another learned potential. The lowest structures at a neighbouring coverage (after a further search) were also tried here, first on a learned potential. The structure shown was missed by this coverage's own search, and found by a further search from a neighbouring coverage's lowest. The surface's own atoms could move, but none was added or lost. A structure didn't count if a molecule had come off, if two like added atoms had bonded, if one lay among the held atoms, or if it stood over 6 Å above the starting top. In a rebuilt layer Si and Ge could change places, so its mean, and its step from a plain overlayer, can include that gain. DFT calculated 28 of them and relaxed 20, with PET-MAD-S choosing the optimiser's steps. The lowest in this cell needn't be the real surface's form, nor one that it can reach.", "known_errors": "This kind's check against measurements passed for structures, and missed for energies and levels. In r²SCAN+rVV10, 25 bond lengths of adatoms on metals, Si and Ge were off by a mean 1.3% (0.03 Å), and the commonest site was right in all 30 layers, though for I on Ni(100) the lowest structure was a rebuilt one, and not the measured overlayer. It overbound H, O, Cl and I on metals by a mean 12% of the bond to the free atom (0.41 eV in 14 cases, against a mark of 8%), and by 28% in the four with a halogen. On those 14, rev-vdW-DF2 erred by 12% and RPBE by 5%. They take the lowest calculated coverage, which can be below the measured one. In r²SCAN+rVV10, eight changes of a work function, ionisation energy or electron affinity were off by a mean 38% (0.51 eV, against a mark of 25%), and 11 of 12 measured signs were right. The largest error was 87% (2.6 eV), for O on diamond, where the search found a rebuilt layer that the real surface needn't have. No binding energy was checked on a semiconductor. Against nine measured enthalpies of reactions among main-group gases, the bare electronic energies were off by a mean 2% (0.16 eV) in r²SCAN+rVV10, 8% in RPBE, 5% in rev-vdW-DF2 and 2% in HSE06. Against four of tungsten's fluorides, which also lack spin–orbit coupling, r²SCAN+rVV10 overbound by a mean 7% (0.9 eV). Removal energies haven't been checked against measurements, and aren't etch rates. They can jump by several eV between coverages, with how well the hole heals. Of about 1,600 whose remaining atoms another calculation also reached, a fifth were over 10% lower with the rest in its lowest known form. RPBE's removal energies can be far below the others'. In one test each on Si, TiN and HfO₂, relaxing the slabs in RPBE at its own volume raised them by 1, 5 and 19% (up to 0.65 eV), which closed under a fifth of that difference. A second search, twice as hard and from another seed, ended over 0.05 eV a cell above or below the first in 3 of 78 plain overlayers, and in 33 of 76 rebuilt layers. Those 33 differed by a median 3% of the mean reaction energy (0.04 eV), and four by over 10%. On the same structures and one k-point, VASP differed from our DFT code by a mean 0.7% in both 173 reaction energies (0.01 eV) and 100 removal energies (0.03 eV). Lower structures can still have been missed. A rebuilt layer's shift of levels depends on the structure that its search ended in, which all the methods share. In 76 such layers a second search moved it by a mean 22% (0.24 eV) in r²SCAN+rVV10, and by up to 2 eV, with a change of sign. It moved 78 plain overlayers' shifts by a mean 4%, and seven of those by 0.05 to 0.5 eV.", "lowest_structure_in_r²SCAN+rVV10": "Back bonds broken in the cell: 20. Added atoms that lie beneath a neighbour: 4. Atoms other than H, N, O, S and halogens that lie over 1.2 Å from the starting places that they best match: 4 Ge (up to 4.8 Å; 2 lifted by over 1.5 Å, and at most 3.4) and 4 Si (up to 3.8 Å; 2 lifted by over 1.5 Å, and at most 2.0). With so many moved, another matching of the atoms could give far fewer broken and new bonds. New bonds among the surface's own atoms: 1 Ge–Si and 4 Ge–Ge.", "reaction_energies_eV (negative is downhill)": [{"reaction": "1/2 O₂(g) → O(surface)", "mean_from_the_starting_surface": {"r²SCAN+rVV10": -4.23, "RPBE": -3.62, "rev-vdW-DF2": -4.03, "HSE06": -4.04}, "methods_on_its_sign": "they agree", "mean_from_12_to_16_in_the_cell": {"r²SCAN+rVV10": -4.2, "RPBE": -3.56, "rev-vdW-DF2": -3.98, "HSE06": -3.99}}, {"reaction": "O(g) → O(surface)", "mean_from_the_starting_surface": {"r²SCAN+rVV10": -7.06, "RPBE": -6.51, "rev-vdW-DF2": -7.11, "HSE06": -6.76}, "methods_on_its_sign": "they agree"}, {"reaction": "H₂O(g) → O(surface) + H₂(g)", "mean_from_the_starting_surface": {"r²SCAN+rVV10": -1.75, "RPBE": -1.26, "rev-vdW-DF2": -1.61, "HSE06": -1.43}, "methods_on_its_sign": "they agree"}], "taking_off_an_atom": {"about": "The energy to take one atom of the surface into the gas, alone or with ligands from within 5 Å. PET-MAD-S ranked up to 12 unlike atoms that have enough within that reach, mostly with only their own and the nearest others, and DFT relaxed what the easiest of those left behind. That had no further search, so each value is an upper bound on its reaction's energy in this cell. A lone atom was taken from a modified site. Bonds and moves are net changes, since a like atom can drop into the hole. Only these products were tried.", "from_this_surface": [{"leaves_as": "Si(g)", "its_unpaired_electrons_in_r²SCAN+rVV10": 2, "energy_eV": {"r²SCAN+rVV10": 6.77, "RPBE": 6.26, "rev-vdW-DF2": 6.35, "HSE06": 6.69}, "methods_on_the_sign": "they agree", "bonds_cut": {"Si–Si": 1, "Si–O": 3}, "net_bonds_gained_by_the_rest": {"Si–O": 4, "Si–Si": -1, "Ge–Si": -1, "Ge–O": -1}, "atoms_tried": 6, "largest_move_of_the_rest_Å": 2.78, "with_the_rest_in_its_lowest_known_form": {"about": "Another calculation reached a lower structure of the remaining atoms, by taking Si off the surface with added O (16 in the cell), in another structure of that surface. Getting there from this one may take several hops, which weren't calculated.", "energy_eV": {"r²SCAN+rVV10": 6.6, "RPBE": 5.99, "rev-vdW-DF2": 6.28, "HSE06": 6.54}}}, {"leaves_as": "Ge(g)", "its_unpaired_electrons_in_r²SCAN+rVV10": 2, "energy_eV": {"r²SCAN+rVV10": 4.18, "RPBE": 3.56, "rev-vdW-DF2": 3.96, "HSE06": 3.83}, "methods_on_the_sign": "they agree", "bonds_cut": {"Ge–Ge": 1, "Ge–O": 1}, "net_bonds_gained_by_the_rest": {"Ge–O": 1}, "atoms_tried": 4, "largest_move_of_the_rest_Å": 1.71, "with_the_rest_in_its_lowest_known_form": {"about": "Another calculation reached a lower structure of the remaining atoms, by taking Ge off the surface with added O (16 in the cell), in another structure of that surface. Getting there from this one may take several hops, which weren't calculated.", "energy_eV": {"r²SCAN+rVV10": 3.97, "RPBE": 3.19, "rev-vdW-DF2": 3.72, "HSE06": 3.6}}}, {"leaves_as": "SiO(g)", "its_unpaired_electrons_in_r²SCAN+rVV10": 0, "energy_eV": {"r²SCAN+rVV10": 6.32, "RPBE": 5.04, "rev-vdW-DF2": 5.57, "HSE06": 6.06}, "methods_on_the_sign": "they agree", "bonds_cut": {"Si–O": 3, "Ge–O": 1}, "net_bonds_gained_by_the_rest": {"Ge–O": 3, "Ge–Ge": -1}, "its_ligands": "It had 1 of its 1 ligand already.", "atoms_tried": 6, "largest_move_of_the_rest_Å": 2.78, "with_the_rest_in_its_lowest_known_form": {"about": "Another calculation reached a lower structure of the remaining atoms, by taking SiO off the surface with added O (16 in the cell), in another structure of that surface. Getting there from this one may take several hops, which weren't calculated.", "energy_eV": {"r²SCAN+rVV10": 5.8, "RPBE": 4.76, "rev-vdW-DF2": 5.1, "HSE06": 5.54}}}, {"leaves_as": "GeO(g)", "its_unpaired_electrons_in_r²SCAN+rVV10": 0, "energy_eV": {"r²SCAN+rVV10": 4.53, "RPBE": 3.38, "rev-vdW-DF2": 3.95, "HSE06": 4.26}, "methods_on_the_sign": "they agree", "bonds_cut": {"Ge–Ge": 2, "Si–O": 1}, "its_ligands": "It had 1 of its 1 ligand already.", "atoms_tried": 5, "largest_move_of_the_rest_Å": 0.95, "with_the_rest_in_its_lowest_known_form": {"about": "Another calculation reached a lower structure of the remaining atoms, by taking GeO off the surface with added O (16 in the cell), in another structure of that surface. Getting there from this one may take several hops, which weren't calculated.", "energy_eV": {"r²SCAN+rVV10": 3.87, "RPBE": 2.55, "rev-vdW-DF2": 3.23, "HSE06": 3.48}}}], "from_the_starting_surface": [{"leaves_as": "Si(g)", "its_unpaired_electrons_in_r²SCAN+rVV10": 2, "energy_eV": {"r²SCAN+rVV10": 5.72, "RPBE": 4.77, "rev-vdW-DF2": 5.21, "HSE06": 5.53}, "methods_on_the_sign": "they agree", "bonds_cut": {"Ge–Si": 3}, "atoms_tried": 8, "largest_move_of_the_rest_Å": 0.72}, {"leaves_as": "Ge(g)", "its_unpaired_electrons_in_r²SCAN+rVV10": 2, "energy_eV": {"r²SCAN+rVV10": 5.24, "RPBE": 4.19, "rev-vdW-DF2": 4.74, "HSE06": 4.98}, "methods_on_the_sign": "they agree", "bonds_cut": {"Ge–Ge": 3, "Ge–Si": 1}, "net_bonds_gained_by_the_rest": {"Ge–Si": 1}, "atoms_tried": 8, "largest_move_of_the_rest_Å": 2.6}]}, "the_modified_layer": {"about": "All in r²SCAN+rVV10, as means over each group. For the surface's own atoms, two numbers are the values before and after the modification. Bonds are judged by distance. A back bond joins two of the starting surface's atoms, other than H and terminal groups, and counts as broken once it's 25% longer or another atom has gone into it. ICOHP (more negative for a stronger covalent bond, and not a bond energy) and the bond order ICOBI come from our DFT code's own, still provisional projection, and compare only between bonds of the same elements. Bader's charges are left out where their basins are in doubt. Löwdin's depend on the projection, and show only trends.", "added_atoms": [{"atoms": "9 O, bonded to 2 Si", "height_over_those_Å": 0.48, "Bader_charge_e": -1.68, "Löwdin_charge_e": -0.8, "O–Si": {"length_Å": 1.634, "range_Å": [1.61, 1.67], "ICOHP_eV": -8.6, "ICOBI": 0.76}}, {"atoms": "3 O, bonded to 2 Si, with at least one of those over 0.6 Å above it", "height_over_those_Å": -0.07, "Bader_charge_e": -1.7, "Löwdin_charge_e": -0.82, "O–Si": {"length_Å": 1.624, "ICOHP_eV": -8.67, "ICOBI": 0.74}}, {"atoms": "3 O, bonded to 1 Ge and 1 Si", "height_over_those_Å": 0.69, "Bader_charge_e": -1.48, "Löwdin_charge_e": -0.76, "O–Ge": {"length_Å": 1.839, "ICOHP_eV": -6.32, "ICOBI": 0.77}, "O–Si": {"length_Å": 1.623, "ICOHP_eV": -9.17, "ICOBI": 0.82}}, {"atoms": "1 O, bonded to 1 Ge and 1 Si, with at least one of those over 0.6 Å above it", "height_over_those_Å": 0.22, "Bader_charge_e": -1.49, "Löwdin_charge_e": -0.76, "O–Ge": {"length_Å": 1.821, "ICOHP_eV": -6.56, "ICOBI": 0.8}, "O–Si": {"length_Å": 1.624, "ICOHP_eV": -9.07, "ICOBI": 0.82}}], "lowest_and_highest_added_atom_over_the_starting_top_Å": [-3.19, 2.27], "mean_distance_to_the_nearest_like_added_atom_Å": {"O": 2.59}, "the_surface's_atoms": [{"atoms": "2 Ge, bonded to 1 O of the added atoms", "rise_Å": 0.47, "Bader_charge_e": [0.03, 0.64], "change_of_Löwdin_charge_e": 0.6, "back_bonds_an_atom": {"before": 3.0, "kept": 0.5, "broken": 2.5, "new": {"Ge": 1.5}}, "kept_back_bonds": {"to": "Ge", "length_Å": [2.518, 2.658], "ICOHP_eV": [-4.61, -3.96], "ICOBI": [0.849, 0.715]}}, {"atoms": "2 lifted Ge, bonded to 1 O of the added atoms", "rise_Å": 2.9, "Bader_charge_e": [-0.13, 0.78], "change_of_Löwdin_charge_e": 0.61, "back_bonds_an_atom": {"before": 3.5, "kept": 0.0, "broken": 3.5, "new": {"Ge": 1.5}}}, {"atoms": "2 Si, bonded to 1 O of the added atoms", "rise_Å": -0.07, "Bader_charge_e": [0.21, 1.06], "change_of_Löwdin_charge_e": 0.55, "back_bonds_an_atom": {"before": 4.0, "kept": 3.0, "broken": 1.0}, "kept_back_bonds": {"to": "Ge, Si", "length_Å": [2.379, 2.363], "ICOHP_eV": [-5.47, -5.65], "ICOBI": [0.901, 0.886]}}, {"atoms": "3 Si, bonded to 2 O of the added atoms", "rise_Å": -0.04, "Bader_charge_e": [0.18, 1.9], "change_of_Löwdin_charge_e": 1.05, "back_bonds_an_atom": {"before": 4.0, "kept": 1.7, "broken": 2.3, "new": {"Ge": 0.3}}, "kept_back_bonds": {"to": "Ge, Si", "length_Å": [2.412, 2.391], "ICOHP_eV": [-5.08, -5.55], "ICOBI": [0.861, 0.832]}}, {"atoms": "3 Si, bonded to 3 O of the added atoms", "rise_Å": 0.74, "Bader_charge_e": [0.01, 2.62], "change_of_Löwdin_charge_e": 1.3, "back_bonds_an_atom": {"before": 3.3, "kept": 1.0, "broken": 2.3}, "kept_back_bonds": {"to": "Ge, Si", "length_Å": [2.358, 2.374], "ICOHP_eV": [-5.71, -5.62], "ICOBI": [0.952, 0.806]}}, {"atoms": "1 lifted Si, bonded to 3 O of the added atoms", "rise_Å": 1.61, "Bader_charge_e": [0.21, 2.72], "change_of_Löwdin_charge_e": 1.25, "back_bonds_an_atom": {"before": 3.0, "kept": 1.0, "broken": 2.0}, "kept_back_bonds": {"to": "Ge", "length_Å": [2.355, 2.483], "ICOHP_eV": [-5.87, -4.79], "ICOBI": [0.989, 0.729]}}, {"atoms": "1 Si, bonded to 4 O of the added atoms", "rise_Å": 0.56, "Bader_charge_e": [0.1, 3.35], "change_of_Löwdin_charge_e": 1.81, "back_bonds_an_atom": {"before": 4.0, "kept": 0.0, "broken": 4.0}}, {"atoms": "1 lifted Si, bonded to 4 O of the added atoms", "rise_Å": 1.95, "Bader_charge_e": [0.02, 3.35], "change_of_Löwdin_charge_e": 1.56, "back_bonds_an_atom": {"before": 3.0, "kept": 0.0, "broken": 3.0}}], "broken_back_bonds_in_the_cell": 20}, "levels_eV": {"about": "The edges are the highest filled and lowest empty levels on the mesh, from the vacuum over the top face. The whole slab's are often states of its untreated back, so the upper half's take only levels with a third or more of their weight above about the starting slab's middle, and can jump by 1 eV or more as a level crosses that share. They are a thin slab's, which may be surface states, and aren't the bulk's ionisation energy or electron affinity.", "edges": {"r²SCAN+rVV10": {"before": {"whole_slab": [-5.28, -4.82], "upper_half": [-5.28, -4.82]}, "after": {"whole_slab": [-5.33, -4.13], "upper_half": [-5.33, -4.13]}}, "HSE06": {"before": {"whole_slab": [-5.42, -4.61], "upper_half": [-5.42, -4.61]}, "after": {"whole_slab": [-5.49, -3.98], "upper_half": [-5.49, -3.98]}}}, "rise_of_the_vacuum_level_over_the_held_atoms'_potential": {"r²SCAN+rVV10": 0.15, "RPBE": 0.18, "rev-vdW-DF2": 0.21, "HSE06": 0.26}}, "other_structures": {"others_that_r²SCAN+rVV10_relaxed_to_within_0.01_to_0.2_eV_a_cell": 2, "some_with_other_sites_or_bonds (which needn't be the next lowest)": [{"r²SCAN+rVV10_energy_above_this_one_eV_a_cell": 0.06, "added_atoms": "8 O bonded to 2 Si; 3 O bonded to 1 Ge and 1 Si; 3 O bonded to 2 Si, with at least one of those over 0.6 Å above it; 2 O bonded to 1 Ge and 1 Si, with at least one of those over 0.6 Å above it. Broken bonds of the surface's own: 20. New ones: 5."}, {"r²SCAN+rVV10_energy_above_this_one_eV_a_cell": 0.43, "added_atoms": "7 O bonded to 2 Si, with at least one of those over 0.6 Å above it; 6 O bonded to 2 Si; 3 O bonded to 1 Ge and 1 Si, with at least one of those over 0.6 Å above it. Broken bonds of the surface's own: 20. New ones: 7."}, {"r²SCAN+rVV10_energy_above_this_one_eV_a_cell": 2.17, "added_atoms": "5 O bonded to 2 Si; 5 O bonded to 2 Si, with at least one of those over 0.6 Å above it; 3 O bonded to 1 Ge and 1 Si; 3 O bonded to 1 Ge and 1 Si, with at least one of those over 0.6 Å above it. Broken bonds of the surface's own: 16. New ones: 1."}]}, "structure": {"about": "Relaxed in r²SCAN+rVV10, in Cartesian Å, and without its 32 deepest atoms.", "cell": [[11.067, 0.0, 0.0], [0.0, 11.067, 0.0], [0.0, 0.0, 29.0]], "added": ["O 3.12 0.02 13.81", "O 1.66 6.07 13.02", "O 2.92 8.49 12.98", "O 11.03 1.49 12.60", "O 5.79 4.03 12.36", "O 4.18 6.28 12.28", "O 1.35 10.30 12.00", "O 6.61 6.43 11.48", "O 3.95 10.40 11.48", "O 10.00 10.54 11.20", "O 8.30 8.53 10.81", "O 8.86 6.06 10.17", "O 4.92 8.97 9.58", "O 10.17 4.09 9.12", "O 6.82 7.25 9.02", "O 7.69 4.63 8.35"], "others": ["Ge 3.50 1.79 13.87", "Ge 0.88 2.91 13.29", "Si 2.83 10.06 12.60", "Si 2.73 7.03 12.26", "Ge 5.36 2.25 12.15", "Ge 0.67 5.06 11.81", "Si 5.34 5.39 11.58", "Si 0.28 0.35 11.49", "Ge 2.72 2.94 11.26", "Si 7.63 7.09 10.42", "Ge 1.49 6.83 10.12", "Si 9.35 9.57 10.06", "Si 4.43 10.49 9.94", "Ge 6.24 1.07 9.93", "Si 1.36 1.56 9.79", "Ge 4.18 4.32 9.77", "Ge 11.06 8.34 8.78", "Si 9.11 5.28 8.77", "Ge 8.17 0.03 8.65", "Si 2.69 0.12 8.49", "Ge 2.68 5.59 8.42", "Ge 5.35 2.71 8.40", "Si 0.01 2.90 8.38", "Si 5.69 8.22 8.35", "Si 1.37 9.68 7.28", "Si 9.66 1.39 7.24", "Ge 9.82 6.89 7.16", "Si 6.83 3.98 7.11", "Ge 4.17 6.93 7.08", "Ge 6.92 9.73 7.03", "Si 1.40 4.16 6.98", "Ge 3.99 1.37 6.96", "Ge 0.01 0.01 5.84", "Ge 8.32 2.72 5.77", "Ge 2.70 8.34 5.77", "Si 8.33 8.25 5.74", "Ge 5.57 5.49 5.72", "Si 5.51 0.02 5.69", "Si 0.06 5.55 5.67", "Si 2.73 2.81 5.60"]}, "run_times": ["r²SCAN+rVV10 relaxation of the starting surface in our DFT code, with other functionals' single points (72 atoms): 2,432 s on 16 vCPUs (Intel Xeon).", "r²SCAN+rVV10 relaxations of a gas in our DFT code, with other functionals' single points, 8 runs (1 to 3 atoms): 29 to 800 s each on 8 vCPUs (AMD EPYC).", "relaxations with the treatment undone, on the learned potential PET-MAD-S (1.6): 29 s on 16 vCPUs (AMD EPYC 9755).", "r²SCAN+rVV10 relaxations of the surfaces that products leave behind, in our DFT code, with other functionals' single points, 2 runs (71 to 87 atoms): 6,464 to 12,203 s each on 16 vCPUs (AMD EPYC, Intel Xeon 6975P-C).", "HSE06 single points in our DFT code, from r²SCAN+rVV10's states (71 atoms): 4,249 s on 32 vCPUs (AMD EPYC 9755).", "basin hopping on the learned potentials PET-MAD-XS and PET-MAD-S (1.6), 6 runs (88 atoms): 1,251 to 3,692 s each on 16 vCPUs (AMD EPYC, Intel Xeon).", "random changes to structures, with no calculation: 6 s on 4 vCPUs (AMD EPYC).", "relaxations with a learned potential, and not DFT, 4 runs (88 atoms): 1 to 22 s each on one shared H100.", "r²SCAN+rVV10 relaxations of a coverage's candidates in our DFT code, with other functionals' single points, 4 runs (88 atoms): 925 to 5,399 s each on 16 vCPUs (AMD EPYC, AMD EPYC 9755, Intel Xeon 6975P-C).", "HSE06 single points in our DFT code, from r²SCAN+rVV10's states (86 atoms): 151 s on one H100."]}